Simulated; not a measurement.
{"material": "amorphous SiO₂/largely crystalline HfO₂ with an oxide layer of 75% Lu and 25% Pm", "family": "dipole layers between amorphous silica and largely crystalline hafnia", "design": {"dopant": "Pm", "codopant": "Lu", "share": 75}, "added_cations_1e14_per_cm2": {"Lu": 5.44, "Pm": 1.81}, "method": "Learned potentials made this structure. NEP89 quenched the two films, and PET-MAD relaxed them, and then, with every mass set to 25 u, melted the middle of the stack at 5000 K, held it at 3200 K for 4.5 ps, cooled it to 1400 K in 9 ps and then to 100 K, and relaxed it. r²SCAN in our DFT code at 500 eV (PAW, Γ point, dipole correction) then relaxed it for up to 12 steps, towards 0.12 eV/Å. Atoms tagged 0 stayed where the potentials put them, and those tagged 2 moved as one body. The undoped stacks' and crystalline oxides' values were calculated beforehand in our DFT code, with the same PAW files. A threshold shift is the vacuum step of a blank, which is the same stack with a layer of HfO₂, less this stack's. The learned potential is poor for open 4f shells, so it melted La in place of Pm, and only the DFT relaxation tells the two apart. There Pm is trivalent, with its 4f electrons held in the core, so their levels are left out of the gap.", "check_against_measurements": "This method missed its check: for six elements, differences between mean shifts were 0.32 V off, where 0.25 was allowed and predicting no change gives 0.44. That supports a large change's direction, and not its size. The other quantities are unchecked. No measured shift was compared for Lu. No measured shift was compared for Pm.", "limits": "There is no silicon channel, gate metal or fixed charge, and the layer was put at the interface by hand. The potentials have no explicit long-range electrostatics. PET-MAD's energies favour large dipoles more than r²SCAN's do, so it probably exaggerates differences between layers. The slab's free faces can set its gap. The melt's height is fixed by an assumed volume for each oxide, which the added thickness mostly repeats.", "note": "This is one small glass. Its step scatters from glass to glass by 0.6 to 1.2 V, depending on the layer, so only the mean of many is a prediction. A state's shares are as our DFT code divides it among the atoms, and another division would give other shares.", "caution": "Some of these results are doubtful; see the notes after them.", "zero_of_the_shifts": "The blank only adds HfO₂ to HfO₂, which should shift nothing, yet its vacuum step lies 0.26 ± 0.05 V from that of the stack with no layer, for an unknown cause. So the zero of these shifts is unsure by about that much, and those from the blank were mostly more negative than the measured ones.", "threshold_shift_of_all_cells_V": {"mean": -0.288, "standard_error": 0.068, "cells": 128, "mean_from_the_stack_with_no_layer": -0.024}, "r2SCAN": {"vacuum_step_hafnia_less_silica_eV": -1.558, "slab_gap_eV": 3.659, "highest_filled_state_shares": {"O": 0.92, "Si": 0.0, "Hf": 0.02, "Lu": 0.06, "Pm": 0.0}, "lowest_empty_state_shares": {"O": 0.39, "Si": 0.0, "Hf": 0.61, "Lu": 0.0, "Pm": 0.0}, "threshold_shift_V": 0.388, "largest_force_left_eV_per_angstrom": 0.072, "dopants": {"Lu": {"effective_coordination_number": 4.78, "oxygen_bond_angstrom": 2.196, "share_of_its_oxygens_on_Si": 0.68, "share_of_its_oxygens_on_Hf": 0.41}, "Pm": {"effective_coordination_number": 4.1, "oxygen_bond_angstrom": 2.331, "share_of_its_oxygens_on_Si": 0.44, "share_of_its_oxygens_on_Hf": 0.67}}, "Si_O_Si_bridges": 37, "oxygens_on_one_Si": 23, "O_O_bonds": 0}, "structure_from_the_learned_potentials": {"cell_angstrom": [10.5, 10.5, 29.0], "elements": "O O O O O Si Si O O O O O O O Si O O Si O O O Si Si Si Si O O Si O O O Si O Si O O O O O O O Si O O O Si O Si O O Si Si O O Si O Si O O Si Si O O O Si O Si O O Si O Si Hf Hf Hf Hf Hf O O O O Hf O O Hf O Hf Hf Hf O O O O Hf O Hf O O O O O O O O O O O O O O O Hf Hf O Hf O Hf O O O Hf O Hf O O O O Hf O Hf O Hf Hf Hf O O O O O O O O O Hf Lu Lu O O O O O O Pm Lu O Lu O O Pm O Lu Lu O O", "tags": "11101111001111100001111010001011000001101101100001000001001011000110000121212121212221212211122211122221221121121221221211112211111121221221221111111111111111111111", "positions_angstrom": [[0.471, 9.549, 12.043], [2.465, 7.54, 10.382], [1.9, 5.855, 12.266], [6.349, 4.383, 5.685], [6.932, 9.047, 9.052], [2.121, 9.339, 18.885], [2.82, 6.014, 10.893], [1.214, 7.887, 18.878], [3.03, 7.819, 6.038], [0.044, 4.913, 8.416], [10.094, 0.376, 9.83], [6.94, 4.683, 11.135], [8.394, 9.897, 11.803], [6.664, 10.305, 16.676], [0.996, 4.605, 13.078], [4.617, 9.996, 6.206], [5.6, 1.878, 5.692], [1.66, 4.864, 8.472], [2.139, 3.711, 7.44], [5.944, 9.842, 19.541], [6.394, 7.134, 11.927], [2.208, 1.484, 17.662], [2.478, 8.848, 9.372], [7.954, 4.515, 5.95], [6.035, 6.063, 10.812], [3.749, 8.804, 8.386], [10.024, 2.492, 7.371], [2.183, 3.877, 5.819], [6.511, 2.481, 9.868], [4.959, 3.397, 7.765], [6.008, 7.118, 18.533], [7.661, 3.282, 10.753], [3.728, 3.622, 5.389], [8.817, 10.15, 6.086], [9.662, 0.844, 5.354], [1.021, 2.878, 5.224], [1.15, 9.013, 8.384], [8.091, 2.168, 11.819], [6.354, 6.469, 9.265], [2.187, 6.271, 7.877], [2.256, 4.81, 9.948], [3.773, 0.709, 10.916], [5.723, 0.973, 8.164], [9.644, 8.374, 9.904], [2.689, 10.178, 10.282], [6.803, 7.678, 8.236], [1.872, 5.429, 5.41], [10.202, 9.527, 8.868], [5.679, 7.827, 7.068], [3.254, 6.721, 15.758], [5.149, 3.364, 6.137], [10.038, 2.383, 5.743], [9.385, 9.998, 7.587], [8.171, 4.303, 7.565], [5.798, 0.552, 6.582], [3.952, 1.968, 9.867], [9.48, 3.697, 8.313], [8.848, 3.365, 5.203], [4.411, 5.74, 10.98], [4.233, 8.568, 6.872], [7.034, 10.4, 15.089], [8.989, 3.356, 9.796], [7.244, 10.468, 6.202], [8.555, 5.945, 5.433], [9.135, 7.288, 6.152], [3.371, 1.149, 12.417], [5.206, 2.312, 8.921], [8.223, 7.359, 7.511], [0.26, 7.228, 6.33], [1.817, 6.752, 6.366], [8.934, 8.699, 5.351], [9.594, 8.85, 11.488], [0.924, 1.286, 23.36], [7.831, 3.142, 18.375], [3.518, 3.036, 22.276], [4.736, 8.218, 19.491], [8.767, 6.536, 22.252], [9.525, 2.886, 15.488], [2.402, 4.785, 21.98], [4.038, 3.034, 20.174], [7.647, 4.787, 21.968], [2.871, 4.871, 16.008], [4.889, 3.04, 23.749], [7.331, 10.03, 23.786], [6.183, 1.284, 23.372], [6.622, 4.678, 18.954], [3.519, 6.538, 22.273], [9.423, 4.861, 15.634], [8.765, 10.036, 22.251], [2.076, 3.034, 23.797], [3.317, 4.708, 18.042], [8.535, 8.5, 18.25], [3.781, 6.509, 20.164], [6.184, 4.786, 23.369], [10.134, 3.036, 23.727], [0.928, 4.783, 23.362], [3.77, 1.496, 17.985], [1.746, 10.387, 17.6], [4.273, 3.526, 15.256], [4.929, 1.292, 21.79], [4.929, 8.286, 21.789], [7.332, 6.536, 23.783], [2.074, 6.536, 23.789], [8.875, 10.175, 20.151], [7.648, 8.285, 21.965], [10.176, 1.289, 21.771], [7.03, 2.948, 16.678], [1.005, 8.739, 15.225], [10.176, 8.29, 21.772], [9.139, 6.576, 19.911], [0.672, 1.196, 13.854], [6.185, 8.283, 23.367], [2.853, 8.737, 15.716], [7.332, 3.037, 23.785], [0.928, 8.287, 23.36], [6.214, 1.077, 14.302], [3.517, 10.039, 22.272], [4.888, 10.039, 23.744], [1.66, 2.022, 16.256], [2.073, 10.036, 23.793], [7.546, 10.315, 18.391], [0.451, 3.428, 12.157], [10.254, 1.278, 19.691], [0.895, 10.044, 19.859], [10.135, 6.537, 23.727], [4.888, 6.538, 23.749], [9.106, 4.695, 17.863], [9.982, 8.426, 19.7], [6.632, 1.674, 19.144], [4.676, 4.814, 19.491], [9.172, 2.948, 20.069], [10.249, 1.137, 15.53], [8.765, 3.037, 22.252], [7.878, 6.467, 18.186], [2.4, 1.288, 21.977], [10.176, 4.784, 21.774], [7.705, 4.776, 14.453], [2.403, 8.29, 21.979], [4.926, 4.791, 21.789], [3.389, 9.952, 20.037], [10.132, 10.042, 23.726], [7.647, 1.285, 21.974], [9.532, 7.543, 12.451], [4.795, 1.169, 19.64], [10.173, 1.331, 11.838], [7.133, 0.118, 10.318], [3.22, 8.445, 13.672], [8.652, 0.065, 15.025], [0.904, 4.99, 16.693], [3.428, 8.629, 18.0], [10.477, 5.552, 13.99], [9.118, 1.19, 17.968], [0.755, 4.863, 18.902], [4.709, 9.922, 13.387], [2.046, 4.059, 14.197], [6.315, 3.169, 14.838], [1.306, 2.278, 18.818], [5.203, 10.458, 11.204], [7.697, 7.072, 13.759], [3.591, 0.066, 15.132], [1.144, 7.921, 13.276], [2.761, 1.949, 14.331], [6.458, 9.046, 14.369], [8.376, 6.563, 16.282]]}, "structure_after_r2SCAN": {"cell_angstrom": [10.5, 10.5, 29.0], "elements": "O O O O O Si Si O O O O O O O Si O O Si O O O Si Si Si Si O O Si O O O Si O Si O O O O O O O Si O O O Si O Si O O Si Si O O Si O Si O O Si Si O O O Si O Si O O Si O Si Hf Hf Hf Hf Hf O O O O Hf O O Hf O Hf Hf Hf O O O O Hf O Hf O O O O O O O O O O O O O O O Hf Hf O Hf O Hf O O O Hf O Hf O O O O Hf O Hf O Hf Hf Hf O O O O O O O O O Hf Lu Lu O O O O O O Pm Lu O Lu O O Pm O Lu Lu O O", "tags": "11101111001111100001111010001011000001101101100001000001001011000110000121212121212221212211122211122221221121121221221211112211111121221221221111111111111111111111", "positions_angstrom": [[0.472, 9.401, 11.962], [2.472, 7.469, 10.357], [1.967, 5.708, 12.201], [6.349, 4.383, 5.685], [6.954, 9.05, 9.018], [2.252, 8.935, 18.649], [2.874, 5.944, 10.845], [1.367, 7.461, 18.618], [3.03, 7.819, 6.038], [0.044, 4.913, 8.416], [10.065, 0.377, 9.809], [6.999, 4.715, 11.152], [8.411, 9.856, 11.761], [6.872, 9.953, 16.44], [1.115, 4.397, 12.944], [4.617, 9.996, 6.206], [5.6, 1.878, 5.692], [1.66, 4.864, 8.472], [2.139, 3.711, 7.44], [6.083, 9.378, 19.25], [6.362, 7.129, 11.929], [2.374, 1.132, 17.502], [2.474, 8.803, 9.361], [7.954, 4.515, 5.95], [6.054, 6.061, 10.796], [3.749, 8.804, 8.386], [10.024, 2.492, 7.371], [2.183, 3.877, 5.819], [6.509, 2.521, 9.874], [4.959, 3.397, 7.765], [6.098, 6.592, 18.341], [7.681, 3.288, 10.765], [3.728, 3.622, 5.389], [8.817, 10.15, 6.086], [9.662, 0.844, 5.354], [1.021, 2.878, 5.224], [1.15, 9.013, 8.384], [8.079, 2.187, 11.858], [6.374, 6.468, 9.259], [2.187, 6.271, 7.877], [2.316, 4.742, 9.908], [3.873, 0.59, 10.834], [5.723, 0.973, 8.164], [9.624, 8.351, 9.862], [2.698, 10.115, 10.285], [6.803, 7.678, 8.236], [1.872, 5.429, 5.41], [10.202, 9.527, 8.868], [5.679, 7.827, 7.068], [3.548, 6.37, 15.512], [5.149, 3.364, 6.137], [10.038, 2.383, 5.743], [9.385, 9.998, 7.587], [8.171, 4.303, 7.565], [5.798, 0.552, 6.582], [3.967, 1.907, 9.85], [9.48, 3.697, 8.313], [8.848, 3.365, 5.203], [4.456, 5.676, 10.93], [4.233, 8.568, 6.872], [7.268, 10.003, 14.861], [8.987, 3.322, 9.789], [7.244, 10.468, 6.202], [8.555, 5.945, 5.433], [9.135, 7.288, 6.152], [3.598, 0.957, 12.363], [5.214, 2.313, 8.92], [8.223, 7.359, 7.511], [0.26, 7.228, 6.33], [1.817, 6.752, 6.366], [8.934, 8.699, 5.351], [9.559, 8.752, 11.464], [1.066, 0.833, 23.091], [8.012, 2.695, 18.066], [3.66, 2.584, 22.006], [4.851, 7.769, 19.23], [8.909, 6.083, 21.983], [9.695, 2.513, 15.34], [2.544, 4.332, 21.711], [4.227, 2.604, 19.912], [7.789, 4.334, 21.698], [3.078, 4.548, 15.759], [5.031, 2.588, 23.48], [7.473, 9.578, 23.516], [6.325, 0.832, 23.102], [6.793, 4.197, 18.712], [3.661, 6.085, 22.004], [9.549, 4.48, 15.435], [8.907, 9.583, 21.982], [2.218, 2.581, 23.527], [3.422, 4.302, 17.82], [8.65, 8.024, 18.02], [3.891, 6.065, 19.91], [6.326, 4.333, 23.1], [10.275, 2.583, 23.458], [1.07, 4.331, 23.093], [3.944, 1.088, 17.759], [1.866, 10.057, 17.435], [4.466, 3.186, 15.002], [5.07, 0.84, 21.521], [5.071, 7.834, 21.519], [7.474, 6.084, 23.514], [2.216, 6.084, 23.52], [9.032, 9.736, 19.884], [7.79, 7.833, 21.695], [10.318, 0.837, 21.501], [7.192, 2.631, 16.367], [1.203, 8.454, 15.091], [10.318, 7.837, 21.503], [9.27, 6.139, 19.695], [0.86, 0.961, 13.716], [6.327, 7.831, 23.098], [3.081, 8.394, 15.468], [7.474, 2.584, 23.516], [1.07, 7.834, 23.091], [6.45, 0.648, 14.04], [3.659, 9.586, 22.003], [5.03, 9.586, 23.475], [1.829, 1.703, 16.114], [2.215, 9.584, 23.524], [7.713, 9.866, 18.154], [0.522, 3.268, 11.997], [10.415, 0.854, 19.434], [1.034, 9.593, 19.658], [10.276, 6.084, 23.457], [5.03, 6.085, 23.479], [9.31, 4.284, 17.646], [10.125, 7.976, 19.436], [6.812, 1.226, 18.849], [4.841, 4.393, 19.237], [9.277, 2.459, 19.825], [10.444, 0.768, 15.386], [8.907, 2.584, 21.983], [8.001, 5.996, 17.983], [2.542, 0.836, 21.708], [10.318, 4.332, 21.505], [7.889, 4.411, 14.17], [2.545, 7.837, 21.71], [5.068, 4.338, 21.52], [3.527, 9.52, 19.784], [10.274, 9.589, 23.457], [7.789, 0.833, 21.705], [9.501, 7.416, 12.388], [4.99, 0.736, 19.384], [10.205, 1.224, 11.828], [7.254, 0.141, 10.21], [3.329, 8.144, 13.426], [8.882, -0.315, 14.807], [1.088, 4.683, 16.414], [3.557, 8.242, 17.733], [10.572, 5.308, 13.847], [9.314, 0.752, 17.693], [1.014, 4.463, 18.556], [4.959, 9.524, 13.135], [2.19, 3.778, 13.994], [6.517, 2.776, 14.48], [1.482, 1.946, 18.656], [5.299, 10.312, 11.001], [7.785, 6.653, 13.616], [3.839, -0.307, 14.932], [1.199, 7.74, 13.11], [2.978, 1.63, 14.229], [6.673, 8.616, 14.233], [8.41, 6.125, 16.065]]}, "notes_on_the_results": {"known_limit": "Where our DFT code holds a lanthanide's 4f shell in the core, it uses pslibrary's PAW files with an added f projector. That projector was set by agreement with VASP, so a repeat in VASP isn't wholly independent. "}, "run_times": ["melt and quench of 2 cells with the learned potential PET-MAD, 64 runs (164 atoms): 2,552 to 5,030 s each on 4 vCPUs (AMD EPYC, Intel Xeon).", "r²SCAN relaxation in our DFT code, 128 runs (164 atoms): 147 to 1,136 s each on 16 vCPUs (AMD EPYC, Intel Xeon).", "HSE06 single point in our DFT code, 4 runs (164 atoms): 464 to 1,301 s each on 16 vCPUs (AMD EPYC, Intel Xeon)."]}